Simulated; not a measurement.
{"formula": "LaMgCu4", "space_group": "F-43m", "property": "plasma frequency and Fermi velocity", "method": {"name": "r²SCAN", "program": "The DFT code and BoltzTraP2 26.3.1", "known_error": "In our tests on 28 metals, its plasma frequencies missed the measured ones by 13% in the median and were mostly too high, most of all in the magnets Fe and FeSn, at 1.7 and 2.6 times the measured."}, "notes": ["BoltzTraP2 interpolated the bands from 455 irreducible k-points. The sums over the Fermi surface are at 300 K, without spin–orbit coupling. The plasma frequency is Drude's, unscreened. All electrons are taken to have one mean free path λ, which isn't calculated. Correlations that make electrons heavier are left out."], "structure": {"cell": {"a": 7.338}, "sites": [["La", "4a", 0, 0, 0], ["Mg", "4c", 0.25, 0.25, 0.25], ["Cu", "16e", 0.6221, 0.6221, 0.6221]], "relaxed_in": "r²SCAN", "starting_structure": "a calculated one from the Alexandria database"}, "values": {"plasma_frequency_eV": 4.2, "rms_fermi_velocity_1e5_m_per_s": 4.84, "resistivity_times_mean_free_path_1e-16_ohm_m2": 14.0}, "ground_state": {"method": "r²SCAN", "program": "dft", "energy_above_hull_meV_per_atom": 23, "magnetic_order": "none"}, "notes_on_the_results": {"notes": ["On their own k-mesh, these sums have 0.48 states per eV and atom at the Fermi level."]}, "run_times": {"this_property": ["r²SCAN single point with band energies, 6 runs (6 atoms, 432 k-points): from 8 s (bands at 35 k-points) to 44 s (bands at 320 k-points) on 4 vCPUs (AMD EPYC), summing to 2.4 min.", "r²SCAN single point with band energies (6 atoms, 432 k-points, bands at 455 k-points): 12 s on 16 vCPUs (AMD EPYC).", "BoltzTraP2, band interpolation and Boltzmann transport, 4 runs (6 atoms): from 6 s (4 bands, 35 irreducible k-points) to 10 s (5 bands, 455 irreducible k-points) on 4 vCPUs, summing to 28 s.", "Together these used 15 vCPU-minutes."]}}